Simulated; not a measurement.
{"material": "amorphous Zr₀.₈Ca₀.₂O₁.₈ on GaN", "family": "amorphous insulators on GaN and silicon carbide", "design": {"channel": "GaN", "host": "Zr", "guest": "Ca", "share": 0.2, "nitrogen": 0}, "what": "one cell of amorphous Zr₀.₈Ca₀.₂O₁.₈", "formula": "Ca7Zr28O63", "method": "Quenched from the melt with the learned potential PET-MAD, which also gave the vibrations, and relaxed with its cell in r²SCAN (our DFT code). The gap with vibrations is from one snapshot, so its difference from the gap at rest is noisy. A gap is at Γ. It passes over one filled level for every 20 anions, and up to as many empty ones that are spread over fewer than ten atoms. The optical permittivity is from r²SCAN in VASP.", "check_against_measurements": {"summary": "Barriers for holes were compared with 18 photoemission values from three groups, mostly of simple oxides on GaN. A change of insulator within one group's values was 0.63 eV off, against 1.03 eV for predicting no change, but among the metal oxides alone it was hardly better than predicting no change. Barriers for electrons failed the same check (1.6 eV off, no better than no change), and oxynitrides, the interface's own dipole and the other properties are unchecked.", "properties": {"barrier for holes": {"bar": "missed, with an error in a change of 0.63 eV, where 0.5 was allowed and predicting no change gives 1.03", "least_change_taken_as_resolved": "0.65 eV"}}, "failed": {"barrier for electrons": "an error in a change of 1.63 eV, against a bar of 0.50 and 1.60 for predicting no change"}}, "known_limit": "Against 12 measured cases on GaN and SiC, ten of this method's conduction edges were within about 0.8 eV, as often high as low. MgO's was about 3 eV too low, and that of an oxide of Al and Ti 1.5 eV too high. So a change in the barrier for electrons between insulators was no better than predicting none.", "caveats": ["By our own rule, a cell is partly crystallised if its cations' strongest Bragg peak is over half a perfect crystal's. Glassy ones have 0.15 to 0.4 of it, and some lie between.", "The hybrid's gaps of these glasses can miss those of real films by about 2 eV either way. Silica's is 9.9 eV against a measured 8.9 (Afanas'ev and Stesmans, 2000), and MgO's barriers on GaN are 2.3 eV for holes and 0.1 for electrons, against a measured 1.2 and 2.8 (Supardan and colleagues, 2019)."], "quench_ps": 14.1, "partly_crystallised": false, "density_g_cm3": 4.707, "optical_permittivity_zz": 4.137, "gap_ev": {"r2scan": 4.426, "hse06": 5.485, "dielectric_dependent_pbe0": 6.172, "dielectric_dependent_pbe0_with_vibrations": 5.877}, "cations": {"Ca": {"anions_around": 6.143, "median_bond_angstrom": 2.38}, "Zr": {"anions_around": 6.143, "median_bond_angstrom": 2.108}}, "largest_force_left_ev_angstrom": 0.028, "structure_from_learned_potential": {"lattice_angstrom": [[11.065, 0.0, 0.0], [0.0, 11.065, 0.0], [0.0, 0.0, 11.065]], "sites_fractional": [["O", 0.4459, 0.408, 0.2011], ["Zr", 0.4465, 0.0089, 0.5045], ["Zr", 0.6022, 0.4606, 0.2905], ["Zr", 0.0541, 0.4044, 0.0405], ["O", 0.3009, 0.1079, 0.8168], ["O", 0.3396, 0.9935, 0.0564], ["O", 0.1883, 0.5578, 0.0821], ["Zr", 0.7105, 0.1759, 0.32], ["Ca", 0.7131, 0.8747, 0.3738], ["Zr", 0.6993, 0.1114, 0.6195], ["O", 0.0791, 0.9517, 0.6946], ["O", 0.1266, 0.0728, 0.4746], ["Zr", 0.181, 0.4286, 0.7568], ["Zr", 0.9053, 0.5811, 0.7729], ["O", 0.0456, 0.2087, 0.6883], ["O", 0.8023, 0.9763, 0.7134], ["O", 0.7661, 0.3399, 0.2319], ["O", 0.9169, 0.2984, 0.9863], ["Zr", 0.4358, 0.2249, 0.2023], ["O", 0.899, 0.6564, 0.5853], ["Zr", 0.1576, 0.6795, 0.9284], ["Ca", 0.5028, 0.1902, 0.8394], ["O", 0.0439, 0.353, 0.2139], ["O", 0.2043, 0.5689, 0.6134], ["O", 0.9002, 0.8989, 0.4768], ["Zr", 0.7131, 0.5932, 0.5403], ["O", 0.5515, 0.6451, 0.2874], ["O", 0.841, 0.9806, 0.9926], ["O", 0.3659, 0.7351, 0.1513], ["Zr", 0.701, 0.8662, 0.847], ["O", 0.1028, 0.773, 0.5195], ["O", 0.4068, 0.0695, 0.3128], ["Zr", 0.4533, 0.6783, 0.4463], ["O", 0.0808, 0.0702, 0.9864], ["O", 0.6021, 0.15, 0.1581], ["O", 0.8379, 0.7544, 0.7918], ["Zr", 0.9396, 0.8497, 0.6549], ["O", 0.2824, 0.5528, 0.8439], ["O", 0.2615, 0.3077, 0.663], ["O", 0.6322, 0.0496, 0.4496], ["O", 0.186, 0.3277, 0.9287], ["Zr", 0.0599, 0.5787, 0.5141], ["O", 0.2986, 0.6066, 0.3729], ["O", 0.6021, 0.0148, 0.918], ["O", 0.7994, 0.4483, 0.6371], ["Ca", 0.4343, 0.3411, 0.5533], ["O", 0.4154, 0.2385, 0.014], ["O", 0.9973, 0.4052, 0.4494], ["Ca", 0.1158, 0.2007, 0.3149], ["O", 0.6308, 0.5787, 0.7068], ["O", 0.5528, 0.7885, 0.8013], ["Zr", 0.3701, 0.9143, 0.2181], ["O", 0.0771, 0.7916, 0.0514], ["O", 0.6329, 0.7466, 0.505], ["O", 0.5604, 0.2801, 0.3581], ["O", 0.5573, 0.8826, 0.1916], ["O", 0.6535, 0.3087, 0.925], ["O", 0.2513, 0.208, 0.1729], ["Zr", 0.0679, 0.9247, 0.4035], ["O", 0.2812, 0.7839, 0.84], ["O", 0.7773, 0.0207, 0.2408], ["O", 0.0428, 0.6104, 0.3244], ["O", 0.0169, 0.4594, 0.6741], ["O", 0.7698, 0.5342, 0.3739], ["Zr", 0.5572, 0.6947, 0.1086], ["Zr", 0.9211, 0.3068, 0.5985], ["Zr", 0.2077, 0.1144, 0.6498], ["Zr", 0.2527, 0.1477, 0.9948], ["O", 0.6533, 0.5269, 0.1198], ["Ca", 0.3747, 0.4436, 0.0049], ["Zr", 0.9204, 0.4703, 0.2836], ["O", 0.6854, 0.8007, 0.0221], ["Zr", 0.9972, 0.9515, 0.083], ["O", 0.3096, 0.9382, 0.624], ["Zr", 0.4656, 0.6198, 0.7857], ["O", 0.4214, 0.8526, 0.4043], ["Ca", 0.9276, 0.1314, 0.8517], ["O", 0.4795, 0.4284, 0.7855], ["O", 0.3945, 0.696, 0.625], ["Zr", 0.2266, 0.7754, 0.6621], ["O", 0.8148, 0.2035, 0.4797], ["O", 0.5901, 0.2591, 0.6529], ["O", 0.4816, 0.6165, 0.9671], ["O", 0.3499, 0.1535, 0.5319], ["O", 0.0249, 0.0167, 0.249], ["O", 0.0413, 0.5308, 0.8933], ["Zr", 0.2092, 0.6673, 0.2342], ["O", 0.9092, 0.511, 0.1069], ["O", 0.7859, 0.4986, 0.8791], ["O", 0.5484, 0.5079, 0.4761], ["Zr", 0.765, 0.3981, 0.0358], ["Zr", 0.6642, 0.3959, 0.762], ["Ca", 0.4134, 0.9348, 0.8326], ["O", 0.0648, 0.7161, 0.7614], ["O", 0.8037, 0.2322, 0.7254], ["O", 0.5439, 0.025, 0.6684], ["O", 0.1974, 0.8478, 0.2835], ["Zr", 0.6699, 0.991, 0.0909]]}, "structure_after_r2scan": {"lattice_angstrom": [[11.17, -0.103, -0.005], [-0.103, 10.96, -0.033], [-0.005, -0.033, 11.074]], "sites_fractional": [["O", 0.4509, 0.4094, 0.1981], ["Zr", 0.4414, 0.0077, 0.504], ["Zr", 0.6062, 0.4623, 0.2886], ["Zr", 0.0543, 0.4019, 0.0435], ["O", 0.2999, 0.1063, 0.8164], ["O", 0.3353, 0.9935, 0.0602], ["O", 0.1917, 0.5533, 0.0835], ["Zr", 0.7071, 0.1759, 0.3203], ["Ca", 0.7166, 0.8746, 0.3756], ["Zr", 0.697, 0.1085, 0.6173], ["O", 0.0591, 0.985, 0.7088], ["O", 0.122, 0.074, 0.4762], ["Zr", 0.1696, 0.4182, 0.7542], ["Zr", 0.9147, 0.5959, 0.786], ["O", 0.0569, 0.2355, 0.6939], ["O", 0.7943, 0.9737, 0.7084], ["O", 0.7661, 0.3429, 0.2332], ["O", 0.9162, 0.2964, 0.9883], ["Zr", 0.436, 0.2252, 0.2011], ["O", 0.8929, 0.6606, 0.5969], ["Zr", 0.1695, 0.6775, 0.9321], ["Ca", 0.5017, 0.1952, 0.8395], ["O", 0.0407, 0.3531, 0.2165], ["O", 0.1935, 0.5679, 0.6084], ["O", 0.9011, 0.8988, 0.4784], ["Zr", 0.7147, 0.595, 0.5415], ["O", 0.551, 0.6453, 0.2843], ["O", 0.839, 0.9803, 0.9905], ["O", 0.3624, 0.7322, 0.1497], ["Zr", 0.7024, 0.8688, 0.8471], ["O", 0.097, 0.7811, 0.5336], ["O", 0.4014, 0.0702, 0.3133], ["Zr", 0.458, 0.6755, 0.4442], ["O", 0.0796, 0.0696, 0.9893], ["O", 0.6, 0.1495, 0.1582], ["O", 0.8495, 0.7669, 0.8046], ["Zr", 0.9436, 0.8597, 0.6598], ["O", 0.2815, 0.5431, 0.8367], ["O", 0.2724, 0.3125, 0.6669], ["O", 0.627, 0.0488, 0.4466], ["O", 0.1809, 0.3232, 0.929], ["Zr", 0.0466, 0.5829, 0.518], ["O", 0.3027, 0.6017, 0.372], ["O", 0.6025, 0.0152, 0.9165], ["O", 0.7843, 0.4333, 0.6117], ["Ca", 0.4407, 0.34, 0.5546], ["O", 0.4145, 0.238, 0.0129], ["O", 0.9914, 0.4085, 0.4491], ["Ca", 0.1144, 0.1978, 0.3103], ["O", 0.6402, 0.5807, 0.7102], ["O", 0.5557, 0.7859, 0.8004], ["Zr", 0.3689, 0.9118, 0.2186], ["O", 0.0816, 0.7905, 0.0478], ["O", 0.6308, 0.7473, 0.5041], ["O", 0.5601, 0.282, 0.3569], ["O", 0.5526, 0.883, 0.1882], ["O", 0.6583, 0.3076, 0.9226], ["O", 0.2511, 0.2141, 0.1711], ["Zr", 0.0673, 0.9222, 0.4036], ["O", 0.2937, 0.7761, 0.8365], ["O", 0.7749, 0.0217, 0.2401], ["O", 0.0419, 0.6163, 0.3289], ["O", 0.0029, 0.4672, 0.6774], ["O", 0.7725, 0.5482, 0.3694], ["Zr", 0.5551, 0.6937, 0.1067], ["Zr", 0.9169, 0.3082, 0.5954], ["Zr", 0.206, 0.1198, 0.6523], ["Zr", 0.2518, 0.1445, 0.9949], ["O", 0.6574, 0.5293, 0.1171], ["Ca", 0.3679, 0.4402, 0.0046], ["Zr", 0.9183, 0.4737, 0.283], ["O", 0.6834, 0.8006, 0.0225], ["Zr", 0.9941, 0.9461, 0.079], ["O", 0.3023, 0.9316, 0.6236], ["Zr", 0.47, 0.6142, 0.786], ["O", 0.4205, 0.8498, 0.4042], ["Ca", 0.9357, 0.131, 0.8475], ["O", 0.4891, 0.4249, 0.7838], ["O", 0.3977, 0.6809, 0.6228], ["Zr", 0.2348, 0.7591, 0.661], ["O", 0.8138, 0.1983, 0.4777], ["O", 0.592, 0.2544, 0.6544], ["O", 0.4779, 0.6117, 0.9673], ["O", 0.347, 0.1527, 0.5335], ["O", 0.0241, 0.0079, 0.2466], ["O", 0.0464, 0.5332, 0.8981], ["Zr", 0.2106, 0.6623, 0.2384], ["O", 0.9127, 0.5126, 0.1068], ["O", 0.7948, 0.496, 0.8756], ["O", 0.5521, 0.5076, 0.4735], ["Zr", 0.7668, 0.3985, 0.0341], ["Zr", 0.6711, 0.3957, 0.7586], ["Ca", 0.4177, 0.9341, 0.8226], ["O", 0.0731, 0.7242, 0.7678], ["O", 0.8081, 0.2276, 0.7231], ["O", 0.5399, 0.0199, 0.6642], ["O", 0.1995, 0.8436, 0.2893], ["Zr", 0.6688, 0.9909, 0.0897]]}, "run_times": ["r²SCAN and HSE06 on the channel's crystal in our DFT code (4 atoms): 11 s on 16 vCPUs (Intel Xeon).", "melt, quench and vibrations of the glass with PET-MAD, 6 runs (98 atoms): 1,842 to 2,009 s each on 4 vCPUs (AMD EPYC).", "r²SCAN relaxation of the glass in our DFT code, 6 runs (98 atoms): 168 to 707 s each on 16 vCPUs (AMD EPYC, Intel Xeon).", "levels of the glass in our DFT code, once with HSE06 and twice with dielectric-dependent PBE0, 6 runs (98 atoms): 200 to 255 s each on 16 vCPUs (AMD EPYC).", "melt and quench of the insulator on the channel with PET-MAD, 10 runs (289 atoms): 650 to 1,430 s each on 16 vCPUs (AMD EPYC, Intel Xeon).", "r²SCAN relaxation of the stack in our DFT code, 10 runs (379 atoms): 449 to 1,597 s each on 16 vCPUs (AMD EPYC, Intel Xeon)."]}